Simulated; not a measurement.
{"formula": "KLi2AcCl6", "space_group": "R3", "property": "effective masses", "method": {"name": "r²SCAN+rVV10 without spin–orbit coupling or phonons, as the bare bands' conductivity masses, averaged over each edge's carriers at 300 K", "program": "The DFT code and BoltzTraP2 26.3.1", "known_error": "In our tests against HSE06 with spin–orbit coupling, r²SCAN's mean masses were 8% off for the electrons of 12 semiconductors and 13% off for the holes of nine, which were mostly too light."}, "notes": ["A carrier's mass is the harmonic mean over directions.", "The distance to the next band is the least at one k-point, among the states within 0.1 eV of the edge.", "Spin–orbit coupling on its heavy atoms can change the masses markedly.", "The remaining notes are on the crystal's structure and ground state.", "The gap of a halide in r²SCAN+rVV10 is typically 25 to 35% too narrow, by our tests."], "values": {"electron_mass_mₑ": 0.72, "electron_masses_by_direction_mₑ": {"in the ab plane": 1.1, "along c": 0.42}, "electron_density_of_states_mass_mₑ": 0.7, "effective_density_of_conduction_states_at_300_K_per_cm3": 1.5e+19, "conduction_bottom_at": "Γ", "distance_to_the_next_conduction_band_eV": 0.24, "hole_mass_mₑ": 2.5, "hole_masses_by_direction_mₑ": {"in the ab plane": 6.0, "along c": 1.2}, "hole_density_of_states_mass_mₑ": 3.4, "effective_density_of_valence_states_at_300_K_per_cm3": 1.6e+20, "valence_top_at": "Γ", "distance_to_the_next_valence_band_eV": 0.03}, "structure": {"cell": {"a": 6.959, "c": 16.819}, "sites": [["K", "3a", 0, 0, 0], ["Li", "3a", 0, 0, 0.2399], ["Li", "3a", 0, 0, 0.7428], ["Ac", "3a", 0, 0, 0.5215], ["Cl", "9b", -0.0002, 0.5914, 0.4867], ["Cl", "9b", 0.1018, 0.341, 0.3177]], "relaxed_in": "r²SCAN+rVV10", "starting_structure": "a calculated one from the Alexandria database"}, "ground_state": {"method": "r²SCAN+rVV10", "program": "dft", "energy_above_hull_meV_per_atom": 80, "magnetic_order": "none"}, "run_times": {"this_property": ["r²SCAN+rVV10 single point with band energies (10 atoms, 50 k-points, bands at 40 k-points): 52 s on 4 vCPUs (Intel Xeon).", "r²SCAN+rVV10 single point with band energies, 5 runs (10 atoms, 50 k-points): from 19 s (bands at 58 k-points) to 60 s (bands at 243 k-points) on 16 vCPUs (Intel Xeon), summing to 3.7 min.", "BoltzTraP2, band interpolation and Boltzmann transport (10 atoms, 9 bands, 585 irreducible k-points): 22 s on 4 vCPUs (AMD EPYC).", "Together these used 64 vCPU-minutes."]}}